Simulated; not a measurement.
{"formula": "Th2S5", "space_group": "Pbcn", "property": "point defect", "of": {"defect": "As on S's site", "site": ["S", "8d", 0.0978, 0.3986, 0.1506]}, "method": {"name": "DD-RSH-CAM supercell at one k-point, with the atoms held where r²SCAN left them after a search in PBEsol, and corrected for its size", "program": "VASP 6.6.1, with our DFT code for the band gap and the permittivities, and pydefect 0.10.1 for the correction", "known_error": "Four deep acceptors' levels were 0.4 to 1.2 eV deeper than measured."}, "notes": ["Only the nearest neighbours are listed, so longer bonds may be left out.", "The remaining notes are on the crystal's structure and ground state.", "The gap in r²SCAN is typically 20 to 30% too narrow, by our tests."], "caution": "Some of these results are doubtful; see the notes after them.", "structure": {"cell": {"a": 7.646, "b": 10.226, "c": 7.686}, "sites": [["Th", "8d", 0.2325, 0.1461, 0.0203], ["S", "4c", 0, 0.7517, 0.25], ["S", "8d", 0.0978, 0.3986, 0.1506], ["S", "8d", 0.1381, 0.1082, 0.389]], "relaxed_in": "r²SCAN", "starting_structure": "a calculated one from the Materials Project"}, "values": {"host_band_gap_eV": 2.8, "stable_charges": [3, 0, -1], "further_charges_may_be_stable": true, "transition_levels": [{"charges": "+3/0", "above_valence_band_eV": 0.53, "below_conduction_band_eV": 2.27}, {"charges": "0/-1", "above_valence_band_eV": 0.68, "below_conduction_band_eV": 2.12}]}, "ground_state": {"method": "r²SCAN", "program": "our DFT code", "energy_above_hull_meV_per_atom": 0, "magnetic_order": "none"}, "notes_on_the_results": {"notes": ["Charges from +3 to −1 were calculated, in a supercell of 56 atoms whose images lie 10.8 Å apart. There, at one mean-value k-point, away from Γ, VASP relaxed 19 defect structures with PBEsol, and then, with r²SCAN, the best at each charge that the defect held. A relaxation stops, often at its first step in the second functional, once it is predicted to gain under 4 meV more in the first or 8 meV in the second, and that gain is counted. One that runs out of steps may have up to 50 meV left. The size correction (after Kumagai and Oba) uses a static permittivity of 18 to 33 by axis. Of three sites it is on the one that is lowest at a charge of −1, by 0.19 and 1.26 eV in PBEsol. Its other charges were started only there, and on another site its levels may differ.", "VASP then ran DD-RSH-CAM on six of the defect's structures and on the perfect cell, with the atoms held. Those are the states that were stable in r²SCAN or might become so, and the hybrid hasn't tested any other charge. The valence-band top is the perfect cell's highest level, moved by r²SCAN's step from its k-point to the true top, and the gap of 2.8 eV is DD-RSH-CAM's by our DFT code. These values leave out spin–orbit coupling, which widens the ground state's gap by 0.02 eV. DD-RSH-CAM's share of exact exchange falls from 100% at short range to 10% at long range, which is the inverse of the crystal's electronic permittivity, and is half way between at 0.4 Å. Where a band edge is made of f levels, DD-RSH-CAM's gap can be far too wide. In our tests of CeO₂ and ThO₂, whose f shells are empty, it is 5.0 and 7.3 eV, where HSE06 gives 3.6 and 6.1.", "As the Fermi level rises through the gap, the defect's charge goes from +3 to 0, then −1. (+3/0) lies 0.53 eV above the valence-band top and 2.27 eV below the conduction-band bottom. It takes more than one electron at once (negative U), and there the charge +2 lies 0.15 eV higher and +1 lies 0.06 eV higher. (0/−1) lies 0.68 eV above the valence-band top and 2.12 eV below the conduction-band bottom.", "Counting from the valence-band top, the study from r²SCAN's energies, in HSE06's gap of 2.7 eV, has (+3/0) at 0.47 eV; (0/−1) at 0.61 eV. That puts (+3/0) 2.27 eV and (0/−1) 2.12 eV below HSE06's conduction-band bottom.", "At a charge of −1, it has 2 S at 2.33 to 2.65 Å, where S had 1 S at 2.14 Å. At a charge of 0, with one unpaired electron and 45% of the atoms' spin on one As, it has 2 S at 2.32 to 2.62 Å, where S had 1 S at 2.14 Å. At a charge of +3, it has 2 S at 2.28 Å, where S had 1 S at 2.14 Å, and lies 0.5 Å off the site, and one S atom has moved 0.7 Å towards the defect's site.", "Much of the conduction-band bottom lies on Th, whose 5f levels r²SCAN misplaces, so the defect's levels are less sure than usual."]}, "run_times": {"this_property": ["Our DFT code, r²SCAN DFPT permittivity and Born charges with their ground state (28 atoms, 36 k-points, 100-point k-mesh for the density and further k-points of its own for the field's response): 2.6 min on 16 vCPUs (AMD EPYC).", "Our DFT code, RPA@r²SCAN dielectric matrix at one q-point with its ground state (28 atoms, 1 k-point, 2,507 empty bands, 100 eV screening cutoff): 94 s on 16 vCPUs (Intel Xeon).", "Our DFT code, DD-RSH-CAM single point (28 atoms, 3×3×3 k-mesh): 2.5 min on 32 vCPUs (Intel Xeon).", "Our DFT code, DD-RSH-CAM's screened stand-in single point with band energies (28 atoms, 3×3×3 k-mesh, bands at 5 k-points): 5.2 min on 32 vCPUs (Intel Xeon).", "Our DFT code, r²SCAN single point (28 atoms, 3×3×3 k-mesh): 25 s on 4 vCPUs (Intel Xeon).", "Our DFT code, HSE06 single point with band energies (28 atoms, 3×3×3 k-mesh, bands at 5 k-points): 3.5 min on 32 vCPUs (AMD EPYC).", "Our DFT code, r²SCAN single point with band energies (28 atoms, 32 k-points, bands at 4 k-points): 40 s on 4 vCPUs (Intel Xeon).", "Our DFT code, r²SCAN DFPT Γ-point phonons, permittivity and Born charges with their ground state (28 atoms, 36 k-points, 100-point k-mesh for the density and further k-points of its own for the field's response): 7.6 min on 16 vCPUs (Intel Xeon).", "pydefect, finite-size charge corrections, 40 runs: 2 to 4 s each on 4 vCPUs, summing to 91 s.", "Its runs, timed or not, include those on the perfect crystal, and the semilocal search for the defect's structures."]}}